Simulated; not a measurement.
{"formula": "ZnP2S6", "space_group": "C2/c", "property": "point defect", "of": {"defect": "Dy on Zn's site"}, "method": {"name": "HSE06 supercell at one k-point, with the atoms held where r²SCAN left them after a search in PBEsol, and corrected for its size, with the 4f electrons of Dy held in the core, as many as Dy³⁺ has", "program": "VASP 6.6.1, with our DFT code for the band gap and the permittivities, and pydefect 0.10.1 for the correction", "known_error": "This sort of defect wasn't checked systematically, but donors' levels deeper than 0.1 eV were 0.3 eV from measured ones on average, and anion vacancies' 0.5 eV; any level at which the 4f shell of Dy gains or loses an electron is missing, and so is any charge that needs one."}, "notes": ["Charges from +1 to −1 were calculated, in a supercell of 54 atoms whose images lie 11.2 Å apart. There, at one mean-value k-point, away from Γ, VASP relaxed eleven defect structures with PBEsol, and then, with r²SCAN, the best at each charge that the defect held. A relaxation stops, often at its first step in the second functional, once it is predicted to gain under 4 meV more in the first or 8 meV in the second, and that gain is counted. One that runs out of steps may have up to 50 meV left. The size correction (after Kumagai and Oba) uses a static permittivity of 7.5 to 10.8 by axis.", "The 4f electrons of Dy are held in the core, so any band edge, level or trapping that they would bring is left out.", "Only the nearest neighbours are listed, so longer bonds may be left out.", "The remaining notes are on the crystal's structure and ground state.", "The gap in r²SCAN is typically 20 to 30% too narrow, by our tests."], "caution": "Some of these results are doubtful; see the notes after them.", "values": {"host_band_gap_eV": 3.04, "stable_charges": [1, 0, -1], "transition_levels": [{"charges": "+1/0", "above_valence_band_eV": 1.66, "below_conduction_band_eV": 1.38}, {"charges": "0/-1", "above_valence_band_eV": 1.73, "below_conduction_band_eV": 1.31}]}, "structure": {"cell": {"a": 12.508, "b": 12.54, "c": 5.671, "beta": 116.63}, "sites": [["Zn", "4e", 0, 0.2132, 0.25], ["P", "8f", 0.219, 0.4152, 0.3005], ["S", "8f", 0.1067, 0.0864, 0.5923], ["S", "8f", 0.1299, 0.2854, 0.1034], ["S", "8f", 0.1515, 0.44, 0.5793]], "relaxed_in": "r²SCAN", "starting_structure": "a calculated one from the Alexandria database"}, "ground_state": {"method": "r²SCAN", "program": "our DFT code", "energy_above_hull_meV_per_atom": 45, "magnetic_order": "none"}, "notes_on_the_results": {"notes": ["VASP then ran HSE06 on three of the defect's structures and on the perfect cell, with the atoms held. Those are the states that were stable in r²SCAN or might become so, and the hybrid hasn't tested any other charge. The valence-band top is the perfect cell's highest level, moved by r²SCAN's step from its k-point to the true top, and the gap of 3.0 eV is HSE06's by our DFT code.", "As the Fermi level rises through the gap, the defect's charge goes from +1 to 0, then −1. (+1/0) lies 1.66 eV above the valence-band top and 1.38 eV below the conduction-band bottom. (0/−1) lies 1.73 eV above the valence-band top and 1.31 eV below the conduction-band bottom.", "Counting from the valence-band top, the study from r²SCAN's energies, in the same gap, has (+1/0) at 1.59 eV; (0/−1) at 1.78 eV.", "At a charge of +1, it has 4 S at 2.59 to 2.67 Å, where Zn had 4 S at 2.32 to 2.40 Å, and lies 0.3 Å off the site. At a charge of 0, with one unpaired electron and 58% of the atoms' spin on one P and one S, it has 5 S at 2.60 to 2.75 Å, where Zn had 4 S at 2.32 to 2.40 Å, and lies 0.3 Å off the site. At a charge of −1, it has 5 S at 2.61 to 2.74 Å, where Zn had 4 S at 2.32 to 2.40 Å, and lies 0.3 Å off the site, and one S atom has moved 1.0 Å off its site.", "The charge 0 is stable by only 0.04 eV, which is within this method's error, so it may not be stable at all. HSE06 often makes so wide a gap too narrow, by a few tenths of an eV or, in the widest, by over 2 eV, so levels may lie further from one edge or both than is given, and one just inside the true gap may be missed."]}, "run_times": {"this_property": ["Our DFT code, r²SCAN single point (18 atoms, 24 k-points): 16 s on 4 vCPUs (Intel Xeon).", "Our DFT code, HSE06 single point with band energies (18 atoms, 24 k-points, bands at 3 k-points): 69 s on 16 vCPUs (AMD EPYC).", "Our DFT code, r²SCAN single point with band energies (18 atoms, 45 k-points, bands at 4 k-points): 18 s on 4 vCPUs (Intel Xeon).", "Our DFT code, r²SCAN DFPT Γ-point phonons, permittivity and Born charges with their ground state (18 atoms, 45 k-points, further k-points of its own for the field's response): 35 s on 16 vCPUs (AMD EPYC).", "pydefect, finite-size charge corrections, 12 runs: 2 to 3 s each on 4 vCPUs (AMD EPYC), summing to 26 s.", "Its runs, timed or not, include those on the perfect crystal, and the semilocal search for the defect's structures."]}}